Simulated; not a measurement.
{"formula": "KY(BH4)4", "space_group": "Cmcm", "property": "orbital make-up of the electronic states", "method": {"name": "r²SCAN, with Löwdin's projections of the states", "program": "our DFT code", "known_error": "In our tests on 61 crystals, our DFT code and VASP agreed within 0.05 eV on a centre and 1 point on a share nine times in ten, but another choice of orbitals often changes a share by 10 to 60% of itself, and typically moves a centre by 0.1 eV, or by 0.3 for an early metal's d and 0.7 for a metal's p."}, "notes": ["Our DFT code projects the states on free atoms' orbitals, made orthogonal by Löwdin's method, and our own script averages over energy, so counts and shares are approximate.", "A shell's centre is the mean energy of the middle 80% of its filled states, over all its element's atoms, and its marks are the means around their 10% and 90% points. Its count includes its share of the bonds, so a formally empty shell has one too.", "Energies are from the valence-band top, and states are counted down to −12 eV, or −17 for K 3p, Y 4d and B 2p. A shell may have gaps between its marks, so its centre is a mean and needn't be a level. Weight in a distant band can pull a mark far out, and the centre too.", "The shares of the highest filled and the lowest empty state are means over any states that are degenerate with them. Those within 0.3 eV can differ, since a flatter band nearby can outweigh that state.", "The rest of the states lies in shells that aren't named, such as most elements' outer s, or in no orbital, as between the atoms. Most metals' empty p shells aren't projected on, so their neighbours' counts and shares take in part of that weight.", "The d shell of Y is wide enough to take in part of the neighbours' states, so its weight in the filled states can be too high.", "The remaining notes are on the crystal's structure and ground state.", "The gap in r²SCAN is typically 20 to 30% too narrow, by our tests."], "structure": {"cell": {"a": 8.332, "b": 12.536, "c": 9.647}, "sites": [["K", "4a", 0, 0, 0], ["Y", "4c", 0, 0.3638, 0.25], ["B", "8f", 0, 0.2552, 0.0373], ["B", "8g", 0.2403, 0.4817, 0.25], ["H", "8f", 0, 0.2055, 0.5686], ["H", "8f", 0, 0.3516, 0.013], ["H", "8g", 0.1456, 0.04, 0.25], ["H", "8g", 0.2206, 0.8868, 0.25], ["H", "16h", 0.1192, 0.2367, 0.11], ["H", "16h", 0.1561, 0.4971, 0.1473]], "relaxed_in": "r²SCAN", "starting_structure": "a calculated one from the Materials Project"}, "values": {"filled_shells": {"K 3p": {"electrons_per_atom": 6.0, "centre_eV": -10.89, "lower_mark_eV": -10.9, "upper_mark_eV": -10.9}, "Y 4d": {"electrons_per_atom": 1.6, "centre_eV": -1.77, "lower_mark_eV": -6.0, "upper_mark_eV": -0.7}, "B 2p": {"electrons_per_atom": 2.7, "centre_eV": -0.81, "lower_mark_eV": -1.5, "upper_mark_eV": -0.2}, "H 1s": {"electrons_per_atom": 0.9, "centre_eV": -1.96, "lower_mark_eV": -6.2, "upper_mark_eV": -0.2}}, "shares_within_0.3_eV_of_the_valence_band_top_percent": {"H 1s": 51, "B 2p": 47, "Y 4d": 1, "the rest": 1}, "shares_within_0.3_eV_of_the_conduction_band_bottom_percent": {"Y 4d": 56, "B 2p": 20, "H 1s": 15, "the rest": 9}, "shares_of_the_highest_filled_state_percent": {"H 1s": 52, "B 2p": 46, "Y 4d": 1, "the rest": 1}, "shares_of_the_lowest_empty_state_percent": {"Y 4d": 48, "B 2p": 23, "H 1s": 14, "the rest": 14}}, "ground_state": {"method": "r²SCAN", "program": "our DFT code", "energy_above_hull_meV_per_atom": 6, "magnetic_order": "none"}, "notes_on_the_results": {"notes": ["The highest energy at which K 3p holds most of the states is −10.82 eV, and the next band begins 3.95 eV above that."]}, "run_times": {"this_property": ["Our DFT code, r²SCAN single point with density of states (44 atoms, 48 k-points, 384-point k-mesh for the density of states): 33 s on 16 vCPUs (AMD EPYC)."]}}